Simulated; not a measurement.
{"title": "H₂O breaking the Ge–Ge back bond of (*Ge)₂(*SiH)GeH, on Si₀.₅Ge₀.₅(100)-(2×1), with one H on each dimer atom", "sort": "cleavage of a back bond", "process": "chemical etching, by neutral molecules or atoms in a vacuum, with no ions, light or solvent", "equation": "(*Ge)₂(*SiH)GeH + H₂O(g) → (*Ge)(*SiH)GeH(OH) + *GeH", "notation": "A star marks an atom that is bound to the rest of the solid, a dot a dangling bond, and (g) one molecule or atom in the gas.", "surface": "Si₀.₅Ge₀.₅(100)-(2×1), with one H on each dimer atom.", "molecules": ["H₂O, water"], "series": [{"series": "A molecule breaks one of a surface atom's bonds (the proton's relay: none; the surface: Si₀.₅Ge₀.₅(100)-(2×1), with one H on each dimer atom; the site: 1; the bond: to *Ge (a back bond); the atom's end groups: H; the atom's bonds to the solid: 3)", "what_changes": "the etchant", "here": "H₂O"}, {"series": "A molecule breaks one of a surface atom's bonds (the etchant: H₂O; the proton's relay: none; the surface: Si₀.₅Ge₀.₅(100)-(2×1), with one H on each dimer atom; the site: 1; the atom's end groups: H; the atom's bonds to the solid: 3; the kind of bond: one to the solid)", "what_changes": "the bond", "here": "to *Ge (a back bond)"}, {"series": "A molecule breaks one of a surface atom's bonds (the etchant: H₂O; the proton's relay: none; the surface: Si₀.₅Ge₀.₅(100)-(2×1), with one H on each dimer atom; the site: 1; the bond: to *Ge (a back bond); the atom's bonds to the solid: 3)", "what_changes": "the atom's end groups", "here": "H"}, {"series": "A molecule breaks one of a surface atom's bonds (the etchant: H₂O; the proton's relay: none; the atom's end groups: H; the atom's bonds to the solid: 3; the kind of bond: one to the solid)", "what_changes": "the surface and its site, and where an atom has unlike bonds the one that breaks", "here": "Si₀.₅Ge₀.₅(100)-(2×1), with one H on each dimer atom; site 1; (*Ge)₂(*SiH)GeH; bond to *Ge (a back bond)"}], "method": {"slab": "The slab was cut from the bulk crystal, with 7 atomic layers and an H-capped back. The lowest 2 layers and their H are held. For this record DFT relaxed all but the 32 held atoms of the slab's 80 (Ge₂₈Si₂₈H₂₄), in a periodic cell of 11.07 by 11.07 Å at 90° (1.22 nm²) that is 25 Å high.", "dft": "Plane-wave PAW DFT, with a cutoff of 540 eV (around which the plane waves fade out), a 2×2 mesh of k-points shifted from Γ by 0.5 and 0.5 of a step, Gaussian smearing of 0.01 eV and a dipole correction. Each gas is one molecule in a box, at the same cutoff. Structures were converged on r²SCAN+rVV10's own forces, to 0.03 eV/Å unless a doubt says otherwise, by our optimiser, in which a learned potential only chooses the next point. Each energy is then a single point with a search for lower electronic states, magnetic ones included. The values in HSE06-D3(BJ), rev-vdW-DF2, RPBE and ωB97M-V are such single points on r²SCAN+rVV10's structures, and not those methods' own minima or saddles. RPBE has no dispersion term, so can put a state that dispersion binds, as it does a large adsorbed molecule, far too high.", "search": "Paths were searched with the potential PET-MAD (PET-MAD-S 1.6, learned from r²SCAN without spin), with D3(BJ) added. From 2 choices of reacting atoms it relaxed 106 poses with the bonds half made, tried to climb from 12 of them to saddles, and drove the bonds from 10 other starts, and found 22 paths, repeats included. 3 of the lowest paths were then tried in DFT. The record gives one that runs downhill from the gas if there is one, and otherwise the lowest, preferring those without side reactions. Each saddle has a negative curvature in DFT, and was followed down on both sides. A lower path, or another reaction altogether, may exist. Any barrier between the gas and the path's start wasn't searched for in DFT. Beside those counts, a second search from 31 new starts, with another learned potential, offered DFT one further path.", "zero_point_terms": "They are harmonic, from the vibrations of 13 atoms at and around the reacting bonds, with all the others held.", "warnings": "The optimiser's points go through the program's interface for dynamics, which can warn of a trajectory's energy whenever the search jumps to an unrelated structure. A real change of electronic state at a given structure shows against its single point, and is then listed as a doubt."}, "known_errors": ["Where 17 saddles from the same search were set against experiments, mostly for small molecules on silicon and metals, r²SCAN+rVV10's energy from the gas was off by 0.38 eV on average (70% of their mean size), and too low in 16. Against seven measured activation energies of eliminations from silanes, halodisilanes and germanes in the gas, r²SCAN+rVV10 with zero-point terms was off by 0.18 eV on average (8%), and missed our mark on the changes between like reactions (0.28 eV off, or about 100% of their mean size). On those molecules ωB97M-V (7%) and CCSD(T) (5%) met our marks. The highest step of one atom's removal didn't predict the measured activation energies of eight whole etches of Si and SiO₂, and missed our mark. Three of those, all by halogens or their atoms, had a stage for which no path to a stable product was found, and the other five were off by 0.8 eV on average (about 80%).", "In a random 44 steps with a whole barrier, a harder search from another seed moved that by a mean 0.04 eV (3%), and lowered no highest saddle by over 0.05 eV, but in two it found only a barrier 0.3 or 0.5 eV (5 or 48%) higher. Of eight with a partial or stray path, it lowered one by 1.05 eV (75% of those barriers' mean). Of 11 with no barrier, it gave a saddle in one. ", "Energies are electronic ones, extrapolated to no smearing, with no zero-point, thermal or entropy terms and no spin–orbit coupling. They hold for this slab and coverage, and the slab's size wasn't varied for this case."], "doubts": ["The alloy is one random arrangement, with each layer half Ge and every dimer Si–Ge, whereas Ge gathers at a real face."], "reacting_bonds": {"mechanism_searched": "The reacting Ge atom gains OH, and the Ge atom from which it parts gains H.", "site_and_mechanism": "directly", "bonds_to_form": ["Ge52–O81", "Ge45–H82"], "bonds_to_break": ["O81–H82", "Ge52–Ge45"]}, "outcome": "One saddle was found on the path.", "values": [{"quantity": "barrier", "definition": "The energy of the saddle less that of the path's start.", "eV": {"r²SCAN+rVV10": 1.67, "HSE06-D3(BJ)": 1.8, "rev-vdW-DF2": 1.58, "RPBE": 1.67, "ωB97M-V": 1.86}, "agreement": "The slab's 4 methods with dispersion span 0.28 eV, or 17% of r²SCAN+rVV10's value.", "zero_point_term_to_add_eV": {"r²SCAN+rVV10": -0.1}}, {"quantity": "saddle's energy from the gas", "definition": "The energy of the saddle less that of the reactants apart. It's negative where the saddle lies below the gas's level.", "eV": {"r²SCAN+rVV10": 1.42, "HSE06-D3(BJ)": 1.58, "rev-vdW-DF2": 1.37, "RPBE": 1.77, "ωB97M-V": 1.61}, "agreement": "The slab's 4 methods with dispersion agree on the sign, and span 0.24 eV, or 17% of r²SCAN+rVV10's value. RPBE, without dispersion, has the same sign as r²SCAN+rVV10.", "zero_point_term_to_add_eV": {"r²SCAN+rVV10": -0.05}}, {"quantity": "reverse barrier", "definition": "The energy of the saddle less that of the path's end.", "eV": {"r²SCAN+rVV10": 0.74, "HSE06-D3(BJ)": 0.75, "rev-vdW-DF2": 0.67, "RPBE": 0.74, "ωB97M-V": 0.89}, "agreement": "The slab's 4 methods with dispersion span 0.22 eV, or 30% of r²SCAN+rVV10's value.", "zero_point_term_to_add_eV": {"r²SCAN+rVV10": -0.04}}, {"quantity": "largest rise", "definition": "Each method's own largest rise from one state to a later one, between the reactants and the products, among the states that it calculated. In r²SCAN+rVV10 it's from the path's start to the saddle.", "eV": {"r²SCAN+rVV10": 1.67, "HSE06-D3(BJ)": 1.8, "rev-vdW-DF2": 1.58, "RPBE": 1.77, "ωB97M-V": 1.86}, "agreement": "The slab's 4 methods with dispersion span 0.28 eV, or 17% of r²SCAN+rVV10's value.", "zero_point_term_to_add_eV": {"r²SCAN+rVV10": -0.1}}, {"quantity": "adsorption energy", "definition": "The energy of the path's start less that of the reactants apart. It's negative where the gas binds, before it reacts. Only places near the reacting sites were searched.", "eV": {"r²SCAN+rVV10": -0.25, "HSE06-D3(BJ)": -0.23, "rev-vdW-DF2": -0.21, "RPBE": 0.09, "ωB97M-V": -0.25}, "agreement": "The slab's 4 methods with dispersion agree on the sign, and span 0.04 eV, or 16% of r²SCAN+rVV10's value. RPBE, without dispersion, has the opposite sign to r²SCAN+rVV10.", "zero_point_term_to_add_eV": {"r²SCAN+rVV10": 0.05}}, {"quantity": "reaction energy", "definition": "The energy of the path's end less that of the reactants apart. It's negative where the step releases energy. The product is the minimum in which this path ends, and may not be the lowest.", "eV": {"r²SCAN+rVV10": 0.69, "HSE06-D3(BJ)": 0.83, "rev-vdW-DF2": 0.7, "RPBE": 1.03, "ωB97M-V": 0.72}, "agreement": "The slab's 4 methods with dispersion agree on the sign, and span 0.14 eV, or 20% of r²SCAN+rVV10's value. RPBE, without dispersion, has the same sign as r²SCAN+rVV10.", "zero_point_term_to_add_eV": {"r²SCAN+rVV10": -0.01}}, {"quantity": "reaction energy to the lowest product found", "definition": "The same equation's energy, to the lowest product found, which was built from another form of it by exchanging the places of unlike groups on one or two atoms, and relaxed by DFT. No path to that product was calculated. This case's series take this value. Its route or site: directly. In it Ge45 is bonded to H82, Si53, Si37 and Si40; Ge52 is bonded to H76, O81, Si49 and Ge44; O81 is bonded to H83 and Ge52; H82 is bonded to Ge45.", "eV": {"r²SCAN+rVV10": 0.56, "HSE06-D3(BJ)": 0.71, "rev-vdW-DF2": 0.57, "RPBE": 0.95, "ωB97M-V": 0.58}, "agreement": "The slab's 4 methods with dispersion agree on the sign, and span 0.15 eV, or 27% of r²SCAN+rVV10's value. RPBE, without dispersion, has the same sign as r²SCAN+rVV10."}], "rate_constants": {"about": "log₁₀ of rates in s⁻¹ over one saddle at one site, by harmonic transition-state theory. Each takes its method's energies, and r²SCAN+rVV10's quantum vibrations of the atoms that the zero-point terms cover, with those under 50 cm⁻¹ raised to that. The spread is that of the methods with dispersion. It isn't the whole error, since tunnelling, other paths, anharmonic motion and the other atoms' entropy are left out. None is given where a barrier is too low for the theory, or from a molecule that the method binds by under 3kT. They haven't been checked against measurements, and aren't rates of growth or etching.", "tables": [{"of": "From the gas over the saddle. It's for a free site and an ideal gas at 1 Torr, and holds while adsorbed molecules mostly desorb again. None is given where they would mostly fill the site.", "rates": [{"celsius": 25, "log10_per_second": {"r²SCAN+rVV10": -20.5, "HSE06-D3(BJ)": -23.1, "rev-vdW-DF2": -19.6, "RPBE": -26.3, "ωB97M-V": -23.6}, "spread_in_decades": 4.0}, {"celsius": 250, "log10_per_second": {"r²SCAN+rVV10": -10.7, "HSE06-D3(BJ)": -12.1, "rev-vdW-DF2": -10.2, "RPBE": -14.0, "ωB97M-V": -12.4}, "spread_in_decades": 2.2}, {"celsius": 600, "log10_per_second": {"r²SCAN+rVV10": -5.3, "HSE06-D3(BJ)": -6.2, "rev-vdW-DF2": -5.0, "RPBE": -7.3, "ωB97M-V": -6.4}, "spread_in_decades": 1.4}]}, {"of": "From the path's start over the saddle. The molecule can desorb instead, so this doesn't rank gases by how readily they react.", "rates": [{"celsius": 25, "log10_per_second": {"r²SCAN+rVV10": -14.9, "HSE06-D3(BJ)": -17.1, "rev-vdW-DF2": -13.3, "RPBE": null, "ωB97M-V": -18.1}, "spread_in_decades": 4.8}, {"celsius": 250, "log10_per_second": {"r²SCAN+rVV10": -3.8, "HSE06-D3(BJ)": -5.1, "rev-vdW-DF2": -2.9, "RPBE": null, "ωB97M-V": -5.6}, "spread_in_decades": 2.7}]}, {"of": "Backwards from the path's end over the saddle.", "rates": [{"celsius": 25, "log10_per_second": {"r²SCAN+rVV10": 0.6, "HSE06-D3(BJ)": 0.4, "rev-vdW-DF2": 1.6, "RPBE": 0.5, "ωB97M-V": -2.0}, "spread_in_decades": 3.6}, {"celsius": 250, "log10_per_second": {"r²SCAN+rVV10": 5.7, "HSE06-D3(BJ)": 5.6, "rev-vdW-DF2": 6.3, "RPBE": 5.6, "ωB97M-V": 4.2}, "spread_in_decades": 2.1}, {"celsius": 600, "log10_per_second": {"r²SCAN+rVV10": 8.4, "HSE06-D3(BJ)": 8.3, "rev-vdW-DF2": 8.7, "RPBE": 8.4, "ωB97M-V": 7.5}, "spread_in_decades": 1.2}]}]}, "states": {"about": "All of these are r²SCAN+rVV10's, unless a key names another method. An atom's number is its place in the cell, and a bonded neighbour is any atom within about 1.3 times the sum of the covalent radii, which at a saddle can be a mere contact. Energies count from the surface before the step, with any arriving gas far away. An imaginary wavenumber is from DFT's curvature along a direction that the optimiser's model gave, so its size is a lower limit. Stiff vibrations are the harmonic ones above 1300 cm⁻¹, of the atoms around the reacting bonds alone. Bader's charges are left out where their basins were doubtful, and on a slab with covalent bonds between like atoms, where their signs can mislead. Löwdin's are on another scale, and are too positive by the electrons that their orbitals miss, as their mean shows. A slab's gap and edges are those of the whole thin slab at its k-points, surface states and underside included, so they aren't the material's own. Those points omit Γ, so they can overstate even the slab's gap, and serve only to compare states. Where a molecule has no bound empty level, its LUMO is a state of its box. The dipole is the whole cell's, and is positive where its positive end is on top.", "in_order": [{"state": "the surface before the step", "is": "a minimum", "lengths_Å": {"Ge52–Ge45": 2.45}, "stiff_vibrations_per_cm": [2055, 2159, 2162], "bonded_neighbours_Å": {"Ge45": "Si53 2.39, Si37 2.40, Si40 2.44, Ge52 2.45", "Ge52": "H76 1.54, Ge44 2.44, Ge45 2.45, Si49 2.45"}, "loewdin_charges_e": {"Ge45": -0.07, "Ge52": 0.08, "mean of all atoms": 0.03}, "gap_eV": {"r²SCAN+rVV10": 1.68, "HSE06-D3(BJ)": 2.07}, "band_edges_from_the_vacuum_eV": {"r²SCAN+rVV10": {"highest_filled": -5.06, "lowest_empty": -3.38}, "HSE06-D3(BJ)": {"highest_filled": -5.27, "lowest_empty": -3.2}}, "dipole_e_Å": 0.01}, {"state": "the arriving gas", "is": "a molecule of H₂O", "lengths_Å": {"O81–H82": 0.96}, "stiff_vibrations_per_cm": [1642, 3811, 3913], "bonded_neighbours_Å": {"O81": "H82 0.96, H83 0.96", "H82": "O81 0.96"}, "loewdin_charges_e": {"O81": -0.73, "H82": 0.43, "mean of all atoms": 0.04}, "homo_lumo_gap_eV": {"r²SCAN+rVV10": 7.22, "HSE06-D3(BJ)": 7.97}}, {"state": "the path's start", "is": "a minimum", "energy_eV": -0.25, "lengths_Å": {"Ge52–O81": 3.57, "Ge45–H82": 3.94, "O81–H82": 0.96, "Ge52–Ge45": 2.44}, "stiff_vibrations_per_cm": [1637, 2078, 2159, 2182, 3757, 3845], "bonded_neighbours_Å": {"Ge45": "Si53 2.39, Si37 2.40, Si40 2.44, Ge52 2.44", "Ge52": "H76 1.53, Ge45 2.44, Ge44 2.44, Si49 2.45", "O81": "H83 0.96, H82 0.96", "H82": "O81 0.96"}, "loewdin_charges_e": {"Ge45": -0.04, "Ge52": 0.09, "O81": -0.71, "H82": 0.41, "mean of all atoms": 0.03}, "gap_eV": {"r²SCAN+rVV10": 1.67, "HSE06-D3(BJ)": 2.06}, "dipole_e_Å": 0.05}, {"state": "the saddle", "is": "a saddle", "energy_eV": 1.42, "lengths_Å": {"Ge52–O81": 1.93, "Ge45–H82": 1.84, "O81–H82": 1.18, "Ge52–Ge45": 3.48}, "angles_deg": {"H82–O81–Ge52": 93, "Ge45–Ge52–O81": 59, "O81–H82–Ge45": 163, "Ge52–Ge45–H82": 38}, "imaginary_wavenumber_per_cm": 654, "stiff_vibrations_per_cm": [1349, 2030, 2147, 2155, 3719], "bonded_neighbours_Å": {"Ge45": "H82 1.84, Si53 2.39, Si37 2.40, Si40 2.40", "Ge52": "H76 1.55, O81 1.93, Si49 2.42, Ge44 2.46", "O81": "H83 0.97, H82 1.18, Ge52 1.93", "H82": "O81 1.18, Ge45 1.84"}, "loewdin_charges_e": {"Ge45": -0.3, "Ge52": 0.44, "O81": -0.61, "H82": 0.24, "mean of all atoms": 0.03}, "gap_eV": {"r²SCAN+rVV10": 1.5, "HSE06-D3(BJ)": 1.91}, "dipole_e_Å": 0.18}, {"state": "the path's end", "is": "a minimum", "energy_eV": 0.69, "lengths_Å": {"Ge52–O81": 1.81, "Ge45–H82": 1.53, "O81–H82": 2.33, "Ge52–Ge45": 3.67}, "stiff_vibrations_per_cm": [1983, 2111, 2147, 2185, 3820], "bonded_neighbours_Å": {"Ge45": "H82 1.53, Si53 2.38, Si37 2.39, Si40 2.40", "Ge52": "H76 1.56, O81 1.81, Si49 2.43, Ge44 2.51", "O81": "H83 0.96, Ge52 1.81", "H82": "Ge45 1.53"}, "loewdin_charges_e": {"Ge45": 0.02, "Ge52": 0.55, "O81": -0.73, "H82": -0.04, "mean of all atoms": 0.03}, "gap_eV": {"r²SCAN+rVV10": 1.76, "HSE06-D3(BJ)": 2.17}, "dipole_e_Å": 0.11}]}, "structures": {"about": "Positions in Å of the reacting groups and the atoms that hold them, with the vacuum along +z. The minima and saddles are r²SCAN+rVV10's. The slab is periodic in its plane, so two bonded atoms may be printed a cell apart.", "the path's start": "Si37 8.29 5.54 12.36; Si40 11.10 2.77 12.59; Ge44 6.83 1.44 13.93; Ge45 9.63 4.24 13.87; Si49 6.06 5.08 15.11; Ge52 7.77 3.33 15.17; Si53 10.52 6.05 15.15; H76 8.16 2.99 16.61; O81 10.98 2.82 16.65; H82 11.93 2.91 16.78; H83 10.81 1.89 16.83", "the saddle": "Si37 8.30 5.45 12.44; Si40 11.13 2.81 12.54; Ge44 6.75 1.43 13.96; Ge45 9.66 4.13 13.91; Si49 5.84 5.22 15.18; Ge52 6.89 3.12 15.75; Si53 10.56 6.02 15.07; H76 6.21 2.58 17.03; O81 8.64 3.24 16.57; H82 9.18 3.43 15.54; H83 8.91 2.39 16.94", "the path's end": "Si37 8.27 5.51 12.36; Si40 11.18 2.77 12.49; Ge44 6.78 1.47 14.07; Ge45 9.75 4.24 13.74; Si49 5.84 5.21 15.18; Ge52 6.98 3.18 15.89; Si53 10.53 6.01 15.14; H76 6.06 2.61 17.01; O81 8.53 3.46 16.77; H82 8.89 3.22 14.49; H83 8.44 3.15 17.68"}, "run_times": ["search for the step's paths with the learned potential PET-MAD and D3(BJ) (83 atoms): 1,348 s on 16 vCPUs (AMD EPYC).", "starts for a second search with the learned potential PET-MAD and D3(BJ) (83 atoms): 268 s on 8 vCPUs (AMD EPYC).", "searches for saddles and their ends with a learned potential, and not DFT (83 atoms): 15 s on one shared H100.", "single points on a second search's paths with the learned potential PET-MAD and D3(BJ) (83 atoms): 22 s on 4 vCPUs (AMD EPYC).", "r²SCAN+rVV10 relaxation, with the learned potential PET-MAD choosing the steps, 5 runs (80 to 83 atoms): 53 to 197 s each on 16 vCPUs (AMD EPYC, AMD EPYC 9755, Intel Xeon).", "r²SCAN+rVV10 single point, with a search for lower electronic states, 8 runs (80 to 83 atoms): 67 to 163 s each on 16 vCPUs (AMD EPYC, AMD EPYC 9755, Intel Xeon).", "r²SCAN+rVV10 relaxation of a molecule in the DFT code, with the learned potential PET-MAD choosing the steps (3 atoms): 9 s on 8 vCPUs (AMD EPYC).", "r²SCAN+rVV10 single point of a molecule in the DFT code, with a search for lower electronic states (3 atoms): 13 s on 8 vCPUs (AMD EPYC).", "r²SCAN+rVV10 search for saddles and their ends in the DFT code, with the learned potential PET-MAD choosing the steps (83 atoms): 552 s on 16 vCPUs (AMD EPYC).", "rev-vdW-DF2 single point, with a search for lower electronic states, 2 runs (80 to 83 atoms): 89 to 114 s each on 16 vCPUs (AMD EPYC, AMD EPYC 9755).", "RPBE single point, with a search for lower electronic states, 2 runs (80 to 83 atoms): 66 to 93 s each on 16 vCPUs (AMD EPYC, AMD EPYC 9755).", "HSE06-D3(BJ) single point, with a search for lower electronic states (83 atoms): 18 s on one H100.", "ωB97M-V single point, with a search for lower electronic states (83 atoms): 43 s on one H100.", "rev-vdW-DF2 single point of a molecule in the DFT code, with a search for lower electronic states (3 atoms): 9 s on 8 vCPUs (AMD EPYC).", "RPBE single point of a molecule in the DFT code, with a search for lower electronic states (3 atoms): 6 s on 8 vCPUs (AMD EPYC).", "HSE06-D3(BJ) single point of a molecule in the DFT code, with a search for lower electronic states (3 atoms): 11 s on 8 vCPUs (AMD EPYC).", "ωB97M-V single point of a molecule in the DFT code, with a search for lower electronic states (3 atoms): 30 s on 8 vCPUs (AMD EPYC).", "HSE06-D3(BJ) single point, with a search for lower electronic states (80 atoms): 17 s on one H200.", "ωB97M-V single point, with a search for lower electronic states (80 atoms): 38 s on one H200.", "rev-vdW-DF2 single points on 3 structures in the DFT code, with a search for lower electronic states (83 atoms): 222 s on 16 vCPUs (AMD EPYC).", "RPBE single points on 3 structures in the DFT code, with a search for lower electronic states (83 atoms): 113 s on 16 vCPUs (AMD EPYC).", "HSE06-D3(BJ) single points on 3 structures in the DFT code, with a search for lower electronic states (83 atoms): 55 s on one H200.", "ωB97M-V single points on 3 structures in the DFT code, with a search for lower electronic states (83 atoms): 117 s on one H200.", "r²SCAN+rVV10 force constants by finite differences in the DFT code, 4 runs (80 to 83 atoms): 486 to 1,002 s each on 16 vCPUs (AMD EPYC, Intel Xeon).", "r²SCAN+rVV10 force constants by finite differences in the DFT code (3 atoms): 32 s on 8 vCPUs (AMD EPYC)."]}